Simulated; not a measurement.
{"formula": "Mg3RuGa2", "space_group": "Immm", "property": "optical response and colour of a metal", "method": {"name": "r²SCAN", "program": "dft", "known_error": "In our tests on 21 metals, its reflectance near 633 nm missed the measured one by 4 percentage points in the median, but by 19 to 28 in copper, TiN and AuAl₂, and in an earlier test by 38 in VN."}, "notes": ["The spectrum is that of independent particles, without local fields or spin–orbit coupling. The free electrons' damping isn't calculated, but taken as 0.1 eV. The transitions between bands are smeared by 0.1 eV, and their lifetimes, which would smooth peaks and dips, are left out.", "A reflectance is a flat surface's at normal incidence, and the colour is that of its mirror reflection in daylight. They and ε are means over polarisations. The film is free-standing and has that mean ε, and the sunlight is AM1.5G. The sphere is far smaller than the wavelength, and a value for a range is a mean over photon energy.", "The lowest plasmon is taken as the first energy at which ε₁ rises through zero with an ε₂ under 2, or under 5 if that zero is sharp. The strongest peak of energy loss can lie far higher. Over 8 eV ε₁ often grazes zero, so the plasmon can be many eV wide, and another zero could have counted. Its energy hasn't been tested against measurement."], "structure": {"cell": {"a": 3.275, "b": 4.374, "c": 14.832}, "sites": [["Mg", "2a", 0, 0, 0], ["Mg", "4j", 0.5, 0, 0.1832], ["Ru", "2c", 0.5, 0.5, 0], ["Ga", "4j", 0.5, 0, 0.371]], "relaxed_in": "r²SCAN", "starting_structure": "a calculated one from the Alexandria database"}, "values": {"unscreened_plasma_energy_of_free_electrons_eV": 4.93, "least_unscreened_plasma_energy_over_polarisations_eV": 3.93, "polarisation_of_plasmon_and_onset": "along b", "lowest_plasmon_eV": 13.91, "interband_onset_eV": null, "reflectance_percent": {"450 nm": 47, "550 nm": 49, "633 nm": 56, "650 nm": 56}, "permittivity_at_633_nm": {"ε1": -1.9, "ε2": 18}, "interband_ε2": {"0.5 eV": 55, "0.75 eV": 36, "1 eV": 24, "1.25 eV": 20, "1.5 eV": 17, "2 eV": 17, "3 eV": 14, "5 eV": 6.4}, "plasmonic_quality_−ε1/ε2_at_633_nm": 0.1, "colour_CIELAB": {"L*": 76, "a*": 3, "b*": 3, "C*": 5}, "sunlight_absorbed_by_an_opaque_piece_percent": 41, "daylight_through_a_10_nm_film_percent": 30, "width_of_hyperbolic_range_eV": 0.0, "absorption_of_a_small_sphere_in_water_um2_per_um3": {"400 to 700 nm": 17, "700 to 1350 nm": 6.6}, "mean_interband_ε2_from_800_to_2500_nm": 28}, "ground_state": {"method": "r²SCAN", "program": "dft", "energy_above_hull_meV_per_atom": 37, "magnetic_order": "none"}, "notes_on_the_results": {"notes": ["The free electrons' plasma energy is 4.93 eV (4.6 along a, 6.0 along b and 3.9 along c). The plasmon is given for light polarised along b, where the crystal conducts best. That polarisation's ε₁ first rises through zero at 2.62 eV, but with an ε₂ of 9.2 that is too damped to count as a plasmon. The lowest zero that is sharp, or has little loss, is the plasmon at 13.91 eV.", "Up to 8 eV, the mean ε₂ of the transitions between bands has a local peak of 18 at 3.6 eV. For light polarised along b, the ε₂ of the transitions between bands is already over 1 at 0.3 eV, the lowest energy that is looked at, so no onset is given. A clear window, in which it stays under 1 just above the plasmon, is looked for only where the plasmon lies under 5 eV.", "At 633 nm, by axis, ε is 3.7 + 18i along a, −6.2 + 12i along b and −3.1 + 25i along c. Depending on the polarisation, it reflects 49% along a, 58% along b and 59% along c, a contrast of 11 points by the unrounded values.", "The absorption of a small sphere of it in water has no strong, clear peak between 0.5 and 5 eV, but rises to 74 μm² per μm³ by 5 eV. The sphere's plasmon needs ε₁ near −3.5 and a small ε₂.", "From 1.36 eV to 3.12 eV, ε₁ is negative for one polarisation and positive for another, and that is the widest of several such stretches. But to count as hyperbolic it has to be larger in size than ε₂ in both, and no such range is 0.05 eV wide. Within that stretch it comes nearest at 1.72 eV, where ε is 7.4 + 14i along a, −9.8 + 13i along b and 3.4 + 25i along c."]}, "run_times": {"this_property": ["r²SCAN single point with independent-particle optics (6 atoms, 560 k-points, 140-point k-mesh for the optics, 75 bands, k·p interpolation between the k-points): 61 s on 4 vCPUs (AMD EPYC)."]}}